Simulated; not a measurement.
{"formula": "WCo2Pt", "space_group": "I-4m2", "property": "orbital make-up of the electronic states", "method": {"name": "r²SCAN, with Löwdin's projections of the states", "program": "our DFT code", "known_error": "In our tests on 61 crystals, our DFT code and VASP agreed within 0.05 eV on a centre and 1 point on a share nine times in ten, but another choice of orbitals often changes a share by 10 to 60% of itself, and typically moves a centre by 0.1 eV, or by 0.3 for an early metal's d and 0.7 for a metal's p."}, "notes": ["Our DFT code projects the states on free atoms' orbitals, made orthogonal by Löwdin's method, and our own script averages over energy, so counts and shares are approximate.", "A shell's centre is the mean energy of the middle 80% of its filled states, over all its element's atoms, and its marks are the means around their 10% and 90% points. Its count includes its share of the bonds, so a formally empty shell has one too.", "Energies are from the Fermi level, and states are counted down to −12 eV, or −17 for W 5d. A shell may have gaps between its marks, so its centre is a mean and needn't be a level. Weight in a distant band can pull a mark far out, and the centre too.", "Densities of states are of both spins, and are converged to about 5%, except beside narrow peaks and in dips. Those at the Fermi level are averaged over about 0.1 eV, so beside a steep edge they take in its tail.", "The rest of the states lies in shells that aren't named, such as most elements' outer s, or in no orbital, as between the atoms. Most metals' empty p shells aren't projected on, so their neighbours' counts and shares take in part of that weight.", "These states are calculated without spin–orbit coupling, which would split Pt 5d and W 5d.", "The remaining notes are on the crystal's structure and ground state.", "r²SCAN puts the magnetic metals Cr, Fe and Co too low in energy beside many of their compounds, so one that has been made can seem unstable, most of all where that element is among its competing phases.", "r²SCAN can give a metal moments that are too large, or that the real one lacks, and can choose the wrong order."], "structure": {"cell": {"a": 3.708, "c": 7.575}, "sites": [["W", "2a", 0, 0, 0], ["Co", "2b", 0, 0, 0.5], ["Co", "2c", 0, 0.5, 0.25], ["Pt", "2d", 0, 0.5, 0.75]], "relaxed_in": "r²SCAN", "starting_structure": "a calculated one from the Alexandria database"}, "values": {"filled_shells": {"W 5d": {"electrons_per_atom": 5.0, "centre_eV": -3.59, "lower_mark_eV": -6.4, "upper_mark_eV": -0.8}, "Co 3d": {"electrons_per_atom": 7.8, "centre_eV": -2.54, "lower_mark_eV": -5.0, "upper_mark_eV": -1.0}, "Pt 5d": {"electrons_per_atom": 8.8, "centre_eV": -4.88, "lower_mark_eV": -6.5, "upper_mark_eV": -1.9}}, "states_at_the_fermi_level_per_eV_per_atom": 0.53, "mean_states_per_eV_per_atom_in_ranges_from_the_fermi_level": {"−1.5 to 0 eV": 0.9, "−0.3 to 0 eV": 0.48, "0 to 0.3 eV": 0.63, "0 to 1.5 eV": 0.92}, "shares_at_the_fermi_level_percent": {"Co 3d": 44, "W 5d": 36, "Pt 5d": 10, "the rest": 10}, "states_at_the_fermi_level_per_eV_per_atom_of_its_element": {"W 5d": 0.76, "Co 3d": 0.47, "Pt 5d": 0.21}}, "ground_state": {"method": "r²SCAN", "program": "our DFT code", "energy_above_hull_meV_per_atom": 77, "magnetic_order": "ferromagnetic"}, "notes_on_the_results": {"notes": ["Within 1.5 eV of the Fermi level the density of states, per eV and atom and averaged over about 0.1 eV, is highest (1.63) at −1.45 eV. Within 1.5 eV of the Fermi level it is lowest (0.46) at −0.20 eV."]}, "run_times": {"this_property": ["Our DFT code, r²SCAN single point with density of states (4 atoms, 11×11×11 k-mesh, 20×20×20 k-mesh for the density of states, spin-polarised): 32 s on 16 vCPUs (AMD EPYC)."]}}